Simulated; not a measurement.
{"formula": "ScTi2Ru", "space_group": "Immm", "property": "Mössbauer parameters", "of": {"nucleus": "99Ru"}, "method": {"name": "r²SCAN", "program": "dft", "known_error": "In our tests its isomer shifts missed 11 measured ones by 0.06 mm/s on average, of a range of 1.9."}, "notes": ["The parameters are for atoms at rest. Velocities are for the γ ray of 89.4 keV. The coupling is eQVzz, for the excited level's tabulated quadrupole moment Q of +231 mb (Stone, IAEA, INDC(NDS)-0833, 2021).", "The isomer shift is against Ru metal, from the density at the nucleus by a straight line that is fitted to the measured shifts of 11 sites. Four of those are complex ions, which we calculated in salts of our own choice. We haven't compared this nucleus's calculated couplings with measured ones."], "structure": {"cell": {"a": 3.153, "b": 4.652, "c": 9.393}, "sites": [["Sc", "2a", 0, 0, 0], ["Ti", "4j", 0.5, 0, 0.2852], ["Ru", "2c", 0.5, 0.5, 0]], "relaxed_in": "r²SCAN", "starting_structure": "a calculated one from the Alexandria database"}, "values": {"sites": {"Ru": {"isomer_shift_mm_per_s": 0.14, "quadrupole_coupling_mm_per_s": 0.51, "Vzz_1e21_V_per_m2": 6.52, "asymmetry": 0.17, "Vzz_axis": "along c"}}}, "ground_state": {"method": "r²SCAN", "program": "dft", "energy_above_hull_meV_per_atom": 37, "magnetic_order": "none"}, "notes_on_the_results": {"notes": ["By Löwdin's projections, Ru's d orbitals hold 7.52 electrons, and dxy + dx²−y² − (dxz + dyz)/2 − dz² is +0.08, with z along the axis of Vzz. These counts move charge from anions to cations, so they compare only between sites with like neighbours, and to about 0.03 electron. A positive imbalance makes Vzz more positive, but uneven p orbitals, which aren't counted, often outweigh it."]}, "run_times": {"this_property": ["r²SCAN single point with electric field gradients, 2 runs (4 atoms): 13 s (6,000 k-points) and 30 s (15,552 k-points) on 16 vCPUs (AMD EPYC).", "r²SCAN single point (4 atoms, 3,000 k-points): 27 s on 4 vCPUs (AMD EPYC).", "Together these used 13 vCPU-minutes."]}}